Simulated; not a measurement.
{"material": "amorphous Al₀.₅Zr₀.₅O₁.₂₇N₀.₃₂ on monolayer MoTe₂", "family": "amorphous insulators on monolayer channels", "design": {"channel": "MoTe2", "host": "Al", "guest": "Zr", "share": 0.5, "nitrogen": 0.2}, "what": "one cell of amorphous Al₀.₅Zr₀.₅O₁.₂₇N₀.₃₂", "formula": "Al22Zr22N14O56", "method": "Quenched from the melt with the learned potential PET-MAD, which also gave the vibrations, and relaxed with its cell in r²SCAN (our DFT code). The gap with vibrations is from one snapshot, so its difference from the gap at rest is noisy. A gap is at Γ. It passes over one filled level for every 20 anions, and up to as many empty ones that are spread over fewer than ten atoms. The optical permittivity is from r²SCAN in VASP.", "check_against_measurements": {"summary": "This method failed its check, against 20 barriers for holes by photoemission on MoS₂ and WS₂ of one or more layers. A change of insulator was 1.31 eV off (root mean square), where 0.5 was allowed and predicting no change gives 1.28. The values were 1.0 eV off, and the worst, one each of TiO₂ and ZnO, 2.5 eV. Three changes of channel on silica were 0.95 eV off, against 0.57. Six conduction edges by internal photoemission were from 0.4 eV too low to 1.4 eV too high. These figures are from before hydrogen was tethered to the anions in the melt. The channel's gap, which the barrier for electrons subtracts, is unchecked, as are the density, the permittivity and the bonds.", "properties": {}}, "caveats": ["By our own rule, a cell is partly crystallised if its cations' strongest Bragg peak is over half a perfect crystal's. Glassy ones have 0.15 to 0.4 of it, and some lie between.", "The hybrid's gaps of these glasses can miss those of real films by about 2 eV either way. Silica's is 9.9 eV against a measured 8.9 (Afanas'ev and Stesmans, 2000)."], "quench_ps": 13.8, "partly_crystallised": false, "density_g_cm3": 4.2, "optical_permittivity_zz": 4.049, "gap_ev": {"r2scan": 3.704, "hse06": 4.603, "dielectric_dependent_pbe0": 5.334, "dielectric_dependent_pbe0_with_vibrations": 4.992}, "cations": {"Al": {"anions_around": 4.364, "median_bond_angstrom": 1.828}, "Zr": {"anions_around": 6.273, "median_bond_angstrom": 2.16}}, "largest_force_left_ev_angstrom": 0.029, "structure_from_learned_potential": {"lattice_angstrom": [[11.379, 0.0, 0.0], [0.0, 11.379, 0.0], [0.0, 0.0, 11.379]], "sites_fractional": [["Zr", 0.9163, 0.1003, 0.775], ["Al", 0.9863, 0.7604, 0.0407], ["Al", 0.9798, 0.5866, 0.6053], ["Al", 0.7298, 0.4346, 0.5488], ["Zr", 0.7737, 0.9993, 0.0068], ["O", 0.4419, 0.105, 0.1574], ["O", 0.9285, 0.1784, 0.3766], ["N", 0.6531, 0.1493, 0.9967], ["Zr", 0.7748, 0.8909, 0.6933], ["O", 0.0728, 0.0746, 0.1431], ["O", 0.2428, 0.7296, 0.8555], ["O", 0.5807, 0.8796, 0.3689], ["Al", 0.3689, 0.493, 0.1045], ["O", 0.0757, 0.0213, 0.4429], ["O", 0.1081, 0.4996, 0.2033], ["O", 0.0669, 0.8543, 0.9485], ["O", 0.9329, 0.6217, 0.9938], ["O", 0.4529, 0.8009, 0.6774], ["O", 0.2141, 0.4845, 0.3882], ["Al", 0.3279, 0.7577, 0.5785], ["O", 0.8595, 0.0625, 0.5872], ["Zr", 0.1045, 0.8413, 0.7615], ["Al", 0.0796, 0.3976, 0.3159], ["Al", 0.7087, 0.2938, 0.0667], ["O", 0.5976, 0.4604, 0.628], ["O", 0.0921, 0.4712, 0.5864], ["Zr", 0.2779, 0.772, 0.0286], ["N", 0.1227, 0.6999, 0.1062], ["O", 0.4744, 0.9695, 0.8529], ["Al", 0.8424, 0.5618, 0.3749], ["O", 0.0777, 0.2847, 0.2066], ["Zr", 0.974, 0.328, 0.5323], ["Zr", 0.457, 0.3483, 0.676], ["O", 0.9473, 0.4083, 0.0456], ["O", 0.3765, 0.1599, 0.876], ["N", 0.685, 0.9758, 0.1705], ["N", 0.7361, 0.0491, 0.7853], ["Zr", 0.7159, 0.7601, 0.1365], ["O", 0.2502, 0.0142, 0.2952], ["Zr", 0.541, 0.7988, 0.8602], ["O", 0.8708, 0.8476, 0.092], ["Al", 0.5746, 0.4749, 0.9225], ["O", 0.716, 0.6247, 0.0416], ["Al", 0.9202, 0.7766, 0.3705], ["Zr", 0.216, 0.5652, 0.7824], ["N", 0.2886, 0.3934, 0.7429], ["O", 0.5338, 0.5967, 0.8296], ["O", 0.2862, 0.7194, 0.4015], ["N", 0.5455, 0.1942, 0.6629], ["Zr", 0.1767, 0.6474, 0.2721], ["Al", 0.4279, 0.2616, 0.1955], ["O", 0.8471, 0.9193, 0.3819], ["O", 0.7155, 0.4101, 0.9536], ["O", 0.8283, 0.216, 0.1451], ["O", 0.3655, 0.3738, 0.5162], ["O", 0.8352, 0.6872, 0.2668], ["Al", 0.0999, 0.9964, 0.0071], ["Zr", 0.6037, 0.483, 0.2361], ["O", 0.3334, 0.6294, 0.1822], ["O", 0.0747, 0.7949, 0.3368], ["O", 0.3778, 0.8522, 0.1979], ["O", 0.191, 0.8346, 0.5941], ["O", 0.5165, 0.4991, 0.0634], ["N", 0.9282, 0.4205, 0.3674], ["O", 0.585, 0.6669, 0.2386], ["Zr", 0.9924, 0.2262, 0.0537], ["O", 0.4278, 0.4325, 0.2672], ["O", 0.2649, 0.5126, 0.9747], ["Al", 0.3223, 0.0151, 0.8815], ["Zr", 0.5592, 0.1375, 0.8411], ["Al", 0.327, 0.3757, 0.3696], ["N", 0.3287, 0.6012, 0.6278], ["O", 0.7772, 0.286, 0.5273], ["N", 0.5994, 0.2736, 0.2017], ["O", 0.0648, 0.6634, 0.7138], ["O", 0.3078, 0.2414, 0.2997], ["O", 0.5072, 0.3463, 0.8547], ["Al", 0.5967, 0.112, 0.147], ["Zr", 0.0807, 0.5226, 0.0278], ["Al", 0.5296, 0.8635, 0.5241], ["Zr", 0.201, 0.8951, 0.4236], ["O", 0.197, 0.9885, 0.7977], ["N", 0.2631, 0.9636, 0.0252], ["O", 0.8683, 0.4699, 0.6169], ["Zr", 0.2949, 0.3148, 0.9098], ["N", 0.6997, 0.4742, 0.3932], ["O", 0.3519, 0.3353, 0.0819], ["O", 0.6935, 0.1141, 0.392], ["O", 0.6693, 0.7478, 0.7182], ["O", 0.0117, 0.2405, 0.6868], ["O", 0.4493, 0.7526, 0.9927], ["Al", 0.6997, 0.9701, 0.33], ["Al", 0.9225, 0.0418, 0.4478], ["Al", 0.8199, 0.506, 0.0316], ["Zr", 0.5307, 0.6285, 0.6526], ["N", 0.1328, 0.2467, 0.9348], ["O", 0.9494, 0.0523, 0.9591], ["O", 0.6447, 0.9516, 0.5755], ["O", 0.7618, 0.4304, 0.1676], ["N", 0.9423, 0.9132, 0.7426], ["N", 0.9111, 0.6663, 0.4844], ["O", 0.1207, 0.2872, 0.4327], ["Al", 0.2476, 0.4739, 0.5559], ["Al", 0.3351, 0.9955, 0.1661], ["O", 0.071, 0.4697, 0.8458], ["O", 0.5239, 0.7044, 0.4899], ["Al", 0.0354, 0.3199, 0.8233], ["Zr", 0.7925, 0.2917, 0.3141], ["Zr", 0.6851, 0.1302, 0.5725], ["Zr", 0.1307, 0.1496, 0.3066], ["O", 0.6842, 0.8547, 0.9525], ["Zr", 0.4528, 0.7525, 0.3173], ["O", 0.3816, 0.8887, 0.4814], ["O", 0.9042, 0.2522, 0.8797]]}, "structure_after_r2scan": {"lattice_angstrom": [[11.061, -0.189, -0.15], [-0.189, 11.537, -0.078], [-0.15, -0.078, 11.447]], "sites_fractional": [["Zr", 0.9324, 0.1211, 0.7568], ["Al", 0.9829, 0.756, 0.0323], ["Al", 0.9829, 0.5815, 0.5691], ["Al", 0.7237, 0.4319, 0.5375], ["Zr", 0.7832, 0.0024, 0.014], ["O", 0.4369, 0.1012, 0.1654], ["O", 0.9383, 0.1243, 0.3245], ["N", 0.6446, 0.1332, 0.9926], ["Zr", 0.7524, 0.8979, 0.7295], ["O", 0.0935, 0.0819, 0.1123], ["O", 0.3195, 0.7402, 0.8804], ["O", 0.5815, 0.8666, 0.3772], ["Al", 0.3686, 0.4876, 0.138], ["O", 0.098, 0.0355, 0.4599], ["O", 0.043, 0.514, 0.2099], ["O", 0.0465, 0.84, 0.9238], ["O", 0.9334, 0.6167, 0.9899], ["O", 0.4498, 0.7974, 0.6697], ["O", 0.2027, 0.474, 0.3489], ["Al", 0.3144, 0.7519, 0.5803], ["O", 0.9001, 0.1405, 0.5676], ["Zr", 0.0687, 0.8403, 0.7414], ["Al", 0.0661, 0.3903, 0.3037], ["Al", 0.6986, 0.276, 0.055], ["O", 0.6016, 0.4588, 0.6339], ["O", 0.0971, 0.471, 0.5723], ["Zr", 0.3016, 0.7553, 0.0616], ["N", 0.1243, 0.7041, 0.1092], ["O", 0.457, 0.9609, 0.8396], ["Al", 0.8524, 0.5189, 0.3383], ["O", 0.0917, 0.2874, 0.1941], ["Zr", 0.9788, 0.3199, 0.535], ["Zr", 0.4709, 0.3331, 0.6743], ["O", 0.9382, 0.4084, 0.034], ["O", 0.3649, 0.1434, 0.8927], ["N", 0.6862, 0.9684, 0.1682], ["N", 0.7434, 0.0859, 0.7533], ["Zr", 0.6838, 0.7642, 0.1225], ["O", 0.2434, 0.0102, 0.2917], ["Zr", 0.5154, 0.7958, 0.8584], ["O", 0.8544, 0.838, 0.0622], ["Al", 0.5901, 0.5252, 0.9559], ["O", 0.7028, 0.6314, 0.001], ["Al", 0.9155, 0.778, 0.3696], ["Zr", 0.2825, 0.5676, 0.8242], ["N", 0.3082, 0.3969, 0.7576], ["O", 0.497, 0.5854, 0.8407], ["O", 0.2664, 0.7111, 0.4213], ["N", 0.5286, 0.1728, 0.6472], ["Zr", 0.1415, 0.6452, 0.2903], ["Al", 0.4343, 0.2564, 0.2116], ["O", 0.8615, 0.9099, 0.4328], ["O", 0.7012, 0.4121, 0.9824], ["O", 0.8314, 0.2151, 0.1256], ["O", 0.3548, 0.3808, 0.5279], ["O", 0.7872, 0.7826, 0.2743], ["Al", 0.1014, 0.9836, 0.9805], ["Zr", 0.612, 0.4896, 0.2517], ["O", 0.3294, 0.6268, 0.2085], ["O", 0.0697, 0.8142, 0.3315], ["O", 0.3757, 0.8489, 0.2127], ["O", 0.1909, 0.8449, 0.6056], ["O", 0.5109, 0.504, 0.08], ["N", 0.9094, 0.3701, 0.359], ["O", 0.5767, 0.6644, 0.2389], ["Zr", 0.0022, 0.2294, 0.0394], ["O", 0.4329, 0.4272, 0.2844], ["O", 0.2783, 0.5269, 0.0077], ["Al", 0.3114, 0.9992, 0.8881], ["Zr", 0.5516, 0.1279, 0.8306], ["Al", 0.3136, 0.3736, 0.3797], ["N", 0.3221, 0.6059, 0.6477], ["O", 0.7346, 0.2829, 0.5046], ["N", 0.6137, 0.264, 0.2029], ["O", 0.0048, 0.6905, 0.6755], ["O", 0.3153, 0.2355, 0.3138], ["O", 0.5154, 0.3054, 0.8452], ["Al", 0.5915, 0.0958, 0.1424], ["Zr", 0.0812, 0.5187, 0.0317], ["Al", 0.5307, 0.855, 0.5276], ["Zr", 0.2025, 0.9026, 0.4277], ["O", 0.1621, 0.0035, 0.8284], ["N", 0.2647, 0.9361, 0.0282], ["O", 0.8719, 0.4644, 0.5955], ["Zr", 0.3203, 0.3049, 0.9235], ["N", 0.6975, 0.5021, 0.402], ["O", 0.3591, 0.3309, 0.097], ["O", 0.7131, 0.0808, 0.3932], ["O", 0.6524, 0.7341, 0.7345], ["O", 0.0487, 0.2688, 0.694], ["O", 0.5094, 0.7759, 0.031], ["Al", 0.7205, 0.9284, 0.3306], ["Al", 0.9402, 0.0422, 0.4556], ["Al", 0.8199, 0.5156, 0.0374], ["Zr", 0.5274, 0.6231, 0.653], ["N", 0.1434, 0.304, 0.9482], ["O", 0.9506, 0.0584, 0.9442], ["O", 0.6492, 0.94, 0.5891], ["O", 0.7876, 0.5244, 0.1903], ["N", 0.9276, 0.9374, 0.7087], ["N", 0.9559, 0.6296, 0.4132], ["O", 0.1138, 0.2811, 0.4241], ["Al", 0.2514, 0.4611, 0.609], ["Al", 0.3287, 0.9868, 0.1685], ["O", 0.1004, 0.5071, 0.8412], ["O", 0.5192, 0.6919, 0.4943], ["Al", 0.0521, 0.3534, 0.824], ["Zr", 0.7896, 0.2302, 0.3107], ["Zr", 0.686, 0.1237, 0.5753], ["Zr", 0.131, 0.146, 0.2944], ["O", 0.6848, 0.8947, 0.8991], ["Zr", 0.4435, 0.7386, 0.329], ["O", 0.3817, 0.8813, 0.4777], ["O", 0.9197, 0.2635, 0.8663]]}, "run_times": ["r²SCAN and HSE06 on the channel in our DFT code, 2 runs (3 to 12 atoms): 17 to 235 s each on 16 vCPUs (AMD EPYC, Intel Xeon).", "melt, quench and vibrations of the glass with PET-MAD, 6 runs (114 atoms): 2,313 to 2,635 s each on 4 vCPUs (AMD EPYC).", "r²SCAN relaxation of the glass in our DFT code, 6 runs (114 atoms): 119 to 658 s each on 16 vCPUs (AMD EPYC).", "levels of the glass in our DFT code, once with HSE06 and twice with dielectric-dependent PBE0, 6 runs (114 atoms): 182 to 425 s each on 16 vCPUs (AMD EPYC, Intel Xeon).", "melt and quench of the film with PET-MAD, 16 runs (167 atoms): 1,622 to 3,018 s each on 4 vCPUs (AMD EPYC, Intel Xeon).", "relaxation of the sheet on the film with PET-MAD and D3, 16 runs (203 atoms): 505 to 821 s each on 4 vCPUs (AMD EPYC).", "r²SCAN+rVV10 relaxation of the stack in our DFT code, 16 runs (203 atoms): 122 to 221 s each on 16 vCPUs (AMD EPYC, Intel Xeon)."]}